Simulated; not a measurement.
{"series": "Bilayers of one compound, trigonal prismatic (H), in which one layer is the mirror image of the other", "what_changes": "the compound", "about": "These values are gathered from the members' own records, and the series may have further members that aren't given here. A pair of members is compared in the methods that have both. The methods disagree on it if two put it in opposite orders, each by more than any stated margin, and it's otherwise too close to tell if one is within that margin. Signs are counted likewise. A percentage is null where the mean size is within the margin. Agreement between methods doesn't show that they're right.", "quantities": [{"quantity": "the size of the change in the potential's step between the two hollow stackings, in mV", "methods_and_checks": ["Plane-wave PAW DFT in VASP, for free-standing layers with static nuclei, each in its method's own structure. Any values in HSE06 or the RPA are instead single points on the r²SCAN+rVV10 structures. Each layer's type of structure is assumed, and it may never have been made in that form. r²SCAN+rVV10's steps are 10% off measured ones in bilayers and 20% in thicker stacks, for BN and dichalcogenides. It puts MoS₂'s above those of WS₂, MoSe₂ and WSe₂, where the one study of all four puts it lowest. Barriers, binding energies and gaps weren't checked against measurements, and the one wall's width that was is 51% too large. "], "members": [{"member": "Two layers of MoS₂, parallel", "r²SCAN+rVV10": 108.0, "LDA": 168.2, "HSE06-D3(BJ)": 99.4}, {"member": "Two layers of WS₂, parallel", "r²SCAN+rVV10": 106.3, "LDA": 159.8, "HSE06-D3(BJ)": 95.2}, {"member": "MoSSe (Se–Mo–S from the bottom) on MoSSe (S–Mo–Se from the bottom), parallel", "r²SCAN+rVV10": 72.1, "LDA": 100.9, "HSE06-D3(BJ)": 69.5}, {"member": "MoSSe (S–Mo–Se from the bottom) on MoSSe (Se–Mo–S from the bottom), parallel", "r²SCAN+rVV10": 132.2, "LDA": 202.1, "HSE06-D3(BJ)": 121.3}, {"member": "WSSe (Se–W–S from the bottom) on WSSe (S–W–Se from the bottom), parallel", "r²SCAN+rVV10": 71.1, "LDA": 98.3, "HSE06-D3(BJ)": 66.3}, {"member": "WSSe (S–W–Se from the bottom) on WSSe (Se–W–S from the bottom), parallel", "r²SCAN+rVV10": 126.5, "LDA": 191.3, "HSE06-D3(BJ)": 113.9}, {"member": "Two layers of MoSe₂, parallel", "r²SCAN+rVV10": 96.3, "LDA": 139.3, "HSE06-D3(BJ)": 92.7}, {"member": "Two layers of WSe₂, parallel", "r²SCAN+rVV10": 95.4, "LDA": 133.5, "HSE06-D3(BJ)": 89.4}, {"member": "H-MoSTe (S–Mo–Te from the bottom) on H-MoSTe (Te–Mo–S from the bottom), parallel", "note": "In LDA a gap is under 0.15 eV, or closed. So small a gap is rough, since the k-mesh and the smearing can move it by a few hundredths of an eV or more. Its own record lists a doubt.", "r²SCAN+rVV10": 160.7, "LDA": 239.9, "HSE06-D3(BJ)": 149.9}, {"member": "H-MoSTe (Te–Mo–S from the bottom) on H-MoSTe (S–Mo–Te from the bottom), parallel", "r²SCAN+rVV10": 38.3, "LDA": 48.7, "HSE06-D3(BJ)": 38.2}, {"member": "H-WSTe (S–W–Te from the bottom) on H-WSTe (Te–W–S from the bottom), parallel", "r²SCAN+rVV10": 153.8, "LDA": 225.9, "HSE06-D3(BJ)": 140.5}, {"member": "H-WSTe (Te–W–S from the bottom) on H-WSTe (S–W–Te from the bottom), parallel", "r²SCAN+rVV10": 34.4, "LDA": 42.1, "HSE06-D3(BJ)": 33.7}, {"member": "H-MoSeTe (Se–Mo–Te from the bottom) on H-MoSeTe (Te–Mo–Se from the bottom), parallel", "r²SCAN+rVV10": 135.0, "LDA": 192.9, "HSE06-D3(BJ)": 131.1}, {"member": "H-MoSeTe (Te–Mo–Se from the bottom) on H-MoSeTe (Se–Mo–Te from the bottom), parallel", "r²SCAN+rVV10": 59.4, "LDA": 75.7, "HSE06-D3(BJ)": 58.9}, {"member": "H-WSeTe (Se–W–Te from the bottom) on H-WSeTe (Te–W–Se from the bottom), parallel", "r²SCAN+rVV10": 129.7, "LDA": 184.3, "HSE06-D3(BJ)": 123.3}, {"member": "H-WSeTe (Te–W–Se from the bottom) on H-WSeTe (Se–W–Te from the bottom), parallel", "r²SCAN+rVV10": 57.5, "LDA": 71.7, "HSE06-D3(BJ)": 55.9}, {"member": "Two layers of H-MoTe₂, parallel", "r²SCAN+rVV10": 103.3, "LDA": 139.0, "HSE06-D3(BJ)": 102.2}, {"member": "Two layers of H-WTe₂, parallel", "r²SCAN+rVV10": 100.4, "LDA": 133.0, "HSE06-D3(BJ)": 97.4}], "agreement": {"margin": 1.0, "all methods": {"on_each_member's_sign": {"agree": 18, "disagree": 0}, "on_each_pair's_order": {"agree": 142, "disagree": 7, "too_close_to_tell": 4}}, "LDA against r²SCAN+rVV10": {"on_each_member's_sign": {"agree": 18, "disagree": 0}, "on_each_pair's_order": {"agree": 146, "disagree": 3, "too_close_to_tell": 4}, "mean_difference": 42.6, "mean_absolute_difference_as_percent_of_the_mean_size": 43.0, "mean_absolute_difference_in_changes_between_members_as_percent_of_their_mean_size": 60.8}, "HSE06-D3(BJ) against r²SCAN+rVV10": {"on_each_member's_sign": {"agree": 18, "disagree": 0}, "on_each_pair's_order": {"agree": 147, "disagree": 4, "too_close_to_tell": 2}, "mean_difference": -5.64, "mean_absolute_difference_as_percent_of_the_mean_size": 5.7, "mean_absolute_difference_in_changes_between_members_as_percent_of_their_mean_size": 11.9}}}, {"quantity": "the barrier to sliding out of the lower hollow, in meV per cell"}, {"quantity": "the binding energy, in meV/Å²"}, {"quantity": "the spacing in the lower hollow, in Å", "methods_and_checks": ["Plane-wave PAW DFT in VASP, for free-standing layers with static nuclei, each in its method's own structure. Any values in HSE06 or the RPA are instead single points on the r²SCAN+rVV10 structures. Each layer's type of structure is assumed, and it may never have been made in that form. r²SCAN+rVV10's steps are 10% off measured ones in bilayers and 20% in thicker stacks, for BN and dichalcogenides. It puts MoS₂'s above those of WS₂, MoSe₂ and WSe₂, where the one study of all four puts it lowest. Barriers, binding energies and gaps weren't checked against measurements, and the one wall's width that was is 51% too large. "], "members": [{"member": "Two layers of MoS₂, parallel", "r²SCAN+rVV10": 3.111, "LDA": 2.889}, {"member": "Two layers of WS₂, parallel", "r²SCAN+rVV10": 3.137, "LDA": 2.934}, {"member": "MoSSe (Se–Mo–S from the bottom) on MoSSe (S–Mo–Se from the bottom), parallel", "r²SCAN+rVV10": 3.312, "LDA": 3.105}, {"member": "MoSSe (S–Mo–Se from the bottom) on MoSSe (Se–Mo–S from the bottom), parallel", "r²SCAN+rVV10": 3.063, "LDA": 2.843}, {"member": "WSSe (Se–W–S from the bottom) on WSSe (S–W–Se from the bottom), parallel", "r²SCAN+rVV10": 3.334, "LDA": 3.136}, {"member": "WSSe (S–W–Se from the bottom) on WSSe (Se–W–S from the bottom), parallel", "r²SCAN+rVV10": 3.098, "LDA": 2.89}, {"member": "Two layers of MoSe₂, parallel", "r²SCAN+rVV10": 3.256, "LDA": 3.037}, {"member": "Two layers of WSe₂, parallel", "r²SCAN+rVV10": 3.28, "LDA": 3.078}, {"member": "H-MoSTe (S–Mo–Te from the bottom) on H-MoSTe (Te–Mo–S from the bottom), parallel", "note": "In LDA a gap is under 0.15 eV, or closed. So small a gap is rough, since the k-mesh and the smearing can move it by a few hundredths of an eV or more. Its own record lists a doubt.", "r²SCAN+rVV10": 2.994, "LDA": 2.778}, {"member": "H-MoSTe (Te–Mo–S from the bottom) on H-MoSTe (S–Mo–Te from the bottom), parallel", "r²SCAN+rVV10": 3.728, "LDA": 3.523}, {"member": "H-WSTe (S–W–Te from the bottom) on H-WSTe (Te–W–S from the bottom), parallel", "r²SCAN+rVV10": 3.031, "LDA": 2.828}, {"member": "H-WSTe (Te–W–S from the bottom) on H-WSTe (S–W–Te from the bottom), parallel", "r²SCAN+rVV10": 3.731, "LDA": 3.528}, {"member": "H-MoSeTe (Se–Mo–Te from the bottom) on H-MoSeTe (Te–Mo–Se from the bottom), parallel", "r²SCAN+rVV10": 3.162, "LDA": 2.937}, {"member": "H-MoSeTe (Te–Mo–Se from the bottom) on H-MoSeTe (Se–Mo–Te from the bottom), parallel", "r²SCAN+rVV10": 3.679, "LDA": 3.455}, {"member": "H-WSeTe (Se–W–Te from the bottom) on H-WSeTe (Te–W–Se from the bottom), parallel", "r²SCAN+rVV10": 3.197, "LDA": 2.984}, {"member": "H-WSeTe (Te–W–Se from the bottom) on H-WSeTe (Se–W–Te from the bottom), parallel", "r²SCAN+rVV10": 3.683, "LDA": 3.471}, {"member": "Two layers of H-MoTe₂, parallel", "r²SCAN+rVV10": 3.572, "LDA": 3.329}, {"member": "Two layers of H-WTe₂, parallel", "r²SCAN+rVV10": 3.593, "LDA": 3.359}], "agreement": {"margin": 0.005, "all methods": {"on_each_member's_sign": {"agree": 18, "disagree": 0}, "on_each_pair's_order": {"agree": 149, "disagree": 0, "too_close_to_tell": 4}}, "LDA against r²SCAN+rVV10": {"on_each_member's_sign": {"agree": 18, "disagree": 0}, "on_each_pair's_order": {"agree": 149, "disagree": 0, "too_close_to_tell": 4}, "mean_difference": -0.214, "mean_absolute_difference_as_percent_of_the_mean_size": 6.4, "mean_absolute_difference_in_changes_between_members_as_percent_of_their_mean_size": 4.6}}}, {"quantity": "the gap in the hollow that is lower in r²SCAN+rVV10, in eV", "methods_and_checks": ["Plane-wave PAW DFT in VASP, for free-standing layers with static nuclei, each in its method's own structure. Any values in HSE06 or the RPA are instead single points on the r²SCAN+rVV10 structures. Each layer's type of structure is assumed, and it may never have been made in that form. r²SCAN+rVV10's steps are 10% off measured ones in bilayers and 20% in thicker stacks, for BN and dichalcogenides. It puts MoS₂'s above those of WS₂, MoSe₂ and WSe₂, where the one study of all four puts it lowest. Barriers, binding energies and gaps weren't checked against measurements, and the one wall's width that was is 51% too large. "], "members": [{"member": "Two layers of MoS₂, parallel", "r²SCAN+rVV10": 1.3, "LDA": 1.166, "HSE06": 1.715}, {"member": "Two layers of WS₂, parallel", "r²SCAN+rVV10": 1.513, "LDA": 1.338, "HSE06": 1.912}, {"member": "MoSSe (Se–Mo–S from the bottom) on MoSSe (S–Mo–Se from the bottom), parallel", "r²SCAN+rVV10": 1.452, "LDA": 1.276, "HSE06": 1.867}, {"member": "MoSSe (S–Mo–Se from the bottom) on MoSSe (Se–Mo–S from the bottom), parallel", "r²SCAN+rVV10": 1.01, "LDA": 0.772, "HSE06": 1.417}, {"member": "WSSe (Se–W–S from the bottom) on WSSe (S–W–Se from the bottom), parallel", "r²SCAN+rVV10": 1.607, "LDA": 1.423, "HSE06": 2.027}, {"member": "WSSe (S–W–Se from the bottom) on WSSe (Se–W–S from the bottom), parallel", "r²SCAN+rVV10": 1.255, "LDA": 0.979, "HSE06": 1.651}, {"member": "Two layers of MoSe₂, parallel", "r²SCAN+rVV10": 1.352, "LDA": 1.111, "HSE06": 1.753}, {"member": "Two layers of WSe₂, parallel", "r²SCAN+rVV10": 1.548, "LDA": 1.298, "HSE06": 1.929}, {"member": "H-MoSTe (S–Mo–Te from the bottom) on H-MoSTe (Te–Mo–S from the bottom), parallel", "note": "In LDA a gap is under 0.15 eV, or closed. So small a gap is rough, since the k-mesh and the smearing can move it by a few hundredths of an eV or more. Its own record lists a doubt.", "r²SCAN+rVV10": 0.344, "LDA": 0.051, "HSE06": 0.708}, {"member": "H-MoSTe (Te–Mo–S from the bottom) on H-MoSTe (S–Mo–Te from the bottom), parallel", "r²SCAN+rVV10": 1.032, "LDA": 0.951, "HSE06": 1.394}, {"member": "H-WSTe (S–W–Te from the bottom) on H-WSTe (Te–W–S from the bottom), parallel", "r²SCAN+rVV10": 0.597, "LDA": 0.276, "HSE06": 0.963}, {"member": "H-WSTe (Te–W–S from the bottom) on H-WSTe (S–W–Te from the bottom), parallel", "r²SCAN+rVV10": 1.201, "LDA": 1.103, "HSE06": 1.55}, {"member": "H-MoSeTe (Se–Mo–Te from the bottom) on H-MoSeTe (Te–Mo–Se from the bottom), parallel", "r²SCAN+rVV10": 0.743, "LDA": 0.455, "HSE06": 1.102}, {"member": "H-MoSeTe (Te–Mo–Se from the bottom) on H-MoSeTe (Se–Mo–Te from the bottom), parallel", "r²SCAN+rVV10": 1.329, "LDA": 1.175, "HSE06": 1.65}, {"member": "H-WSeTe (Se–W–Te from the bottom) on H-WSeTe (Te–W–Se from the bottom), parallel", "r²SCAN+rVV10": 0.959, "LDA": 0.682, "HSE06": 1.308}, {"member": "H-WSeTe (Te–W–Se from the bottom) on H-WSeTe (Se–W–Te from the bottom), parallel", "r²SCAN+rVV10": 1.427, "LDA": 1.263, "HSE06": 1.738}, {"member": "Two layers of H-MoTe₂, parallel", "r²SCAN+rVV10": 1.134, "LDA": 0.966, "HSE06": 1.467}, {"member": "Two layers of H-WTe₂, parallel", "r²SCAN+rVV10": 1.121, "LDA": 1.075, "HSE06": 1.419}]}, {"quantity": "a lone shear wall's width in the continuum model, in nm", "methods_and_checks": ["Plane-wave PAW DFT in VASP, for free-standing layers with static nuclei, each in its method's own structure. Any values in HSE06 or the RPA are instead single points on the r²SCAN+rVV10 structures. Each layer's type of structure is assumed, and it may never have been made in that form. r²SCAN+rVV10's steps are 10% off measured ones in bilayers and 20% in thicker stacks, for BN and dichalcogenides. It puts MoS₂'s above those of WS₂, MoSe₂ and WSe₂, where the one study of all four puts it lowest. Barriers, binding energies and gaps weren't checked against measurements, and the one wall's width that was is 51% too large. "], "members": [{"member": "Two layers of MoS₂, parallel", "r²SCAN+rVV10": 4.13, "LDA": 3.51}, {"member": "Two layers of WS₂, parallel", "r²SCAN+rVV10": 4.53, "LDA": 3.94}, {"member": "MoSSe (Se–Mo–S from the bottom) on MoSSe (S–Mo–Se from the bottom), parallel", "r²SCAN+rVV10": 4.34, "LDA": 3.74}, {"member": "MoSSe (S–Mo–Se from the bottom) on MoSSe (Se–Mo–S from the bottom), parallel", "r²SCAN+rVV10": 3.96, "LDA": 3.39}, {"member": "WSSe (Se–W–S from the bottom) on WSSe (S–W–Se from the bottom), parallel", "r²SCAN+rVV10": 4.74, "LDA": 4.15}, {"member": "WSSe (S–W–Se from the bottom) on WSSe (Se–W–S from the bottom), parallel", "r²SCAN+rVV10": 4.32, "LDA": 3.79}, {"member": "Two layers of MoSe₂, parallel", "r²SCAN+rVV10": 4.06, "LDA": 3.47}, {"member": "Two layers of WSe₂, parallel", "r²SCAN+rVV10": 4.45, "LDA": 3.87}, {"member": "H-MoSTe (S–Mo–Te from the bottom) on H-MoSTe (Te–Mo–S from the bottom), parallel", "note": "In LDA a gap is under 0.15 eV, or closed. So small a gap is rough, since the k-mesh and the smearing can move it by a few hundredths of an eV or more. Its own record lists a doubt.", "LDA": 3.35}, {"member": "H-MoSTe (Te–Mo–S from the bottom) on H-MoSTe (S–Mo–Te from the bottom), parallel", "r²SCAN+rVV10": 4.51, "LDA": 3.93}, {"member": "H-WSTe (S–W–Te from the bottom) on H-WSTe (Te–W–S from the bottom), parallel", "r²SCAN+rVV10": 4.13}, {"member": "H-WSTe (Te–W–S from the bottom) on H-WSTe (S–W–Te from the bottom), parallel", "r²SCAN+rVV10": 4.89, "LDA": 4.25}, {"member": "H-MoSeTe (Se–Mo–Te from the bottom) on H-MoSeTe (Te–Mo–Se from the bottom), parallel", "LDA": 3.18}, {"member": "H-MoSeTe (Te–Mo–Se from the bottom) on H-MoSeTe (Se–Mo–Te from the bottom), parallel", "r²SCAN+rVV10": 4.17}, {"member": "H-WSeTe (Se–W–Te from the bottom) on H-WSeTe (Te–W–Se from the bottom), parallel", "r²SCAN+rVV10": 4.09, "LDA": 3.56}, {"member": "H-WSeTe (Te–W–Se from the bottom) on H-WSeTe (Se–W–Te from the bottom), parallel", "r²SCAN+rVV10": 4.54, "LDA": 3.89}, {"member": "Two layers of H-MoTe₂, parallel", "r²SCAN+rVV10": 3.66, "LDA": 3.06}, {"member": "Two layers of H-WTe₂, parallel", "r²SCAN+rVV10": 4.01, "LDA": 3.38}]}]}